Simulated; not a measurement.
{"formula": "K3Ge(OH)S3·H2O", "space_group": "P-1", "property": "point defect", "of": {"defect": "F on S's site", "site": ["S", "2i", 0.1645, 0.8863, 0.7432]}, "method": {"name": "HSE06 supercell at one k-point, with the atoms held where r²SCAN left them after a search in PBEsol, and corrected for its size", "program": "VASP 6.6.1, with our DFT code for the band gap and the permittivities, and pydefect 0.10.1 for the correction"}, "notes": ["Only the nearest neighbours are listed, so longer bonds may be left out.", "The remaining notes are on the crystal's structure and ground state.", "The gap in r²SCAN is typically 20 to 30% too narrow, by our tests."], "caution": "Some of these results are doubtful; see the notes after them.", "structure": {"cell": {"a": 6.683, "b": 7.471, "c": 10.013, "alpha": 87.54, "beta": 82.14, "gamma": 69.63}, "sites": [["K", "2i", 0.1111, 0.3785, 0.2272], ["K", "2i", 0.2524, 0.7367, 0.4432], ["K", "2i", 0.2597, 0.8573, 0.0594], ["Ge", "2i", 0.3062, 0.1111, 0.7253], ["O", "2i", 0.3997, 0.0032, 0.2915], ["O", "2i", 0.4577, 0.5071, 0.2101], ["H", "2i", 0.3556, 0.0796, 0.3751], ["H", "2i", 0.4365, 0.4328, 0.8279], ["H", "2i", 0.4462, 0.6199, 0.7652], ["S", "2i", 0.1645, 0.8863, 0.7432], ["S", "2i", 0.2293, 0.2967, 0.5506], ["S", "2i", 0.2292, 0.271, 0.9148]], "relaxed_in": "r²SCAN", "starting_structure": "a calculated one from the Materials Project"}, "values": {"host_band_gap_eV": 4.28, "stable_charges": [1, -1], "transition_levels": [{"charges": "+1/-1", "above_valence_band_eV": 2.63, "below_conduction_band_eV": 1.64}]}, "ground_state": {"method": "r²SCAN", "program": "our DFT code", "energy_above_hull_meV_per_atom": 0, "magnetic_order": "none"}, "notes_on_the_results": {"notes": ["Charges from +1 to −1 were calculated, in a supercell of 72 atoms whose images lie 11.6 Å apart. There, at one mean-value k-point, away from Γ, VASP relaxed 14 defect structures with PBEsol, and then, with r²SCAN, the best at each charge that the defect held. A relaxation stops, often at its first step in the second functional, once it is predicted to gain under 4 meV more in the first or 8 meV in the second, and that gain is counted. One that runs out of steps may have up to 50 meV left. The size correction (after Kumagai and Oba) uses a static permittivity of 6.3 to 11.6 by axis. Of three sites it is on the one that is lowest at a charge of +1, by 0.06 and 0.08 eV in PBEsol. Its other charges were started only there, and on another site its levels may differ.", "VASP then ran HSE06 on three of the defect's structures and on the perfect cell, with the atoms held. Those are the states that were stable in r²SCAN or might become so, and the hybrid hasn't tested any other charge. The valence-band top is the perfect cell's highest level, moved by r²SCAN's step from its k-point to the true top, and the gap of 4.3 eV is HSE06's by our DFT code.", "As the Fermi level rises through the gap, the defect's charge goes from +1 to −1. (+1/−1) lies 2.63 eV above the valence-band top and 1.64 eV below the conduction-band bottom. It takes more than one electron at once (negative U), and there the charge 0 lies 0.30 eV higher.", "Counting from the valence-band top, the study from r²SCAN's energies, in the same gap, has (+1/−1) at 2.54 eV.", "At a charge of +1, it has 1 Ge at 1.85 Å, 1 H at 1.87 Å and 1 K at 2.90 Å, where S had 1 Ge at 2.19 Å, 1 H at 2.24 Å and 2 K at 3.12 to 3.16 Å (of which 1 K is now 3.52 Å away), and lies 0.4 Å off the site. At a charge of −1, it has 1 H at 1.56 Å and 1 K at 2.53 Å, where S had 1 Ge at 2.19 Å, 1 H at 2.24 Å and 2 K at 3.12 to 3.16 Å (of which 1 K is now 3.40 Å away and 1 Ge is now 3.16 Å away), and lies 1.3 Å off the site.", "HSE06 often makes so wide a gap too narrow, by a few tenths of an eV or, in the widest, by over 2 eV, so levels may lie further from one edge or both than is given, and one just inside the true gap may be missed."], "on_the_method": {"known_error": "Twenty donors' levels were 0.13 eV from measured ones on average, but the eight deeper than 0.1 eV were 0.3 off and the worst 1.2."}}, "run_times": {"this_property": ["Our DFT code, r²SCAN single point (24 atoms, 24 k-points): 13 s on 4 vCPUs (Intel Xeon).", "Our DFT code, HSE06 single point (24 atoms, 12 k-points): 52 s on 16 vCPUs (AMD EPYC).", "Our DFT code, r²SCAN single point with band energies (24 atoms, 48 k-points, bands at 4 k-points): 10 s on 16 vCPUs (Intel Xeon).", "Our DFT code, r²SCAN DFPT Γ-point phonons, permittivity and Born charges with their ground state (24 atoms, 24 k-points, further k-points of its own for the field's response): 80 s on 16 vCPUs (Intel Xeon).", "pydefect, finite-size charge corrections, 15 runs: 2 to 4 s each on 4 vCPUs (AMD EPYC), summing to 42 s.", "Its runs, timed or not, include those on the perfect crystal, and the semilocal search for the defect's structures."]}}